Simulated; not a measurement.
{"material": "amorphous Ta₇₁Al₁₈Ba₁₁ oxide", "nominal_atomic_percent": {"Al": 5.71, "Ba": 3.49, "O": 68.3, "Ta": 22.5}, "how_its_cells_were_made": "The learned potential PET-MAD-S 1.6 cooled 6 melts of about 99 atoms (starting temperature 4000 to 4500 K) at 89 to 99 K/ps, with its pressure corrected to DFT's, to 45% of their starting temperature, and then to 300 K in a few ps. VASP, in r²SCAN+rVV10 without spin, then relaxed each glass's atoms and volume at 0 K. Springs kept the hot anions from pairing. So fast a quench leaves more disorder than a real glass has, and the composition may really crystallise or unmix.", "cells": 6, "density": {"method": "The volume that VASP's r²SCAN+rVV10 gave after the learned potential's quench.", "known_error": "It was 4% from the measured density (root mean square) in 45 oxide glasses and dense films.", "g_per_cm3": 6.81}, "thermal_conductivity": {"method": "Calculated by the harmonic theory of Allen and Feldman, in r²SCAN+rVV10 without spin, by our plane-wave PAW DFT code. That relaxed each cell's atoms again at its volume, to 0.003 eV/Å, and found its force constants by perturbation theory, at 500 eV and Γ. They were interpolated to 4×4×4 wavevectors, with the long-ranged forces of the Born charges. A mode's diffusivity sums its couplings to the others by the heat flux, and we gave that sum's delta function a Gaussian's standard deviation of 1.1 to 1.2 meV, which is four spacings of the lower half of the modes. The modes have Bose–Einstein statistics, and the structure is frozen at every temperature. Anharmonicity, the long free paths of sound waves, any electrons' heat and a film's interfaces are left out.", "known_error": "It usually reads low, and it failed its check on films. For about 55 bulk oxide glasses at room temperature, it gave a median 0.8 of the measured value, and 0.65 to 1.1 for eight in ten. About a quarter of those were measured as diffusivities, which we multiplied by our own heat capacities. For 19 oxide and nitride films the median was 0.8 too, but that range was 0.5 to 1.6, and it predicted the changes between one laboratory's films no better than assuming none. In–Zn and In–Ga–Zn oxides read 0.45 to 0.75, and no oxide of Hf or Zr could be checked. Other temperatures are nearly unchecked, and the cold values can be much lower still, as Si₃N₄'s was at 100 K.", "numerical_tests": "In tests on three to fourteen oxide cells each, other k-points, a higher cutoff or HSE06 moved the value at 300 K by under 2%. Twice the atoms moved Al₂O₃'s by 2%, and SiO₂'s by −1 ± 8%. VASP's force constants, with our own sum, agreed within 3% in two cells.", "cautions": ["Some of these results are doubtful; see the notes after them."], "at_300_k_w_per_m_k": 0.616, "its_standard_error_over_the_cells": 0.008, "by_cell_at_300_k_w_per_m_k": {"1": 0.645, "2": 0.607, "3": 0.587, "4": 0.626, "5": 0.625, "6": 0.605}, "thermal_diffusivity_at_300_k_mm2_per_s": 0.288, "by_temperature_w_per_m_k": {"100 K": 0.322, "150 K": 0.431, "200 K": 0.511, "250 K": 0.571, "300 K": 0.616, "400 K": 0.675, "500 K": 0.709, "600 K": 0.731}, "notes_on_the_results": {"cautions": ["In cell 6, some interpolated modes away from Γ are imaginary, and are left out."]}}, "minimum_thermal_conductivity": {"method": "Cahill and Pohl's formula, for comparison, with the speeds of sound from Voigt's averages of VASP's r²SCAN+rVV10 elastic constants. For those a learned potential proposed how the ions follow a strain.", "known_error": "For about 75 oxides and nitrides, the value at 300 K was a median 1.0 times the measured one, and 0.7 to 1.6 for eight in ten. Such cells' Young's moduli average about a fifth under the measured ones, so the speeds are probably a tenth low.", "longitudinal_and_transverse_speeds_km_per_s": [4.08, 2.24], "at_300_k_w_per_m_k": 0.76, "at_high_temperature_w_per_m_k": 0.81}, "thermodynamics": {"method": "Our harmonic sums over the same r²SCAN+rVV10 modes of our DFT code, at constant volume.", "known_error": "They weren't checked against measurements. They leave out anharmonicity, expansion, the glass transition and the configurational entropy.", "heat_capacity_j_per_g_k": {"100 K": 0.136, "150 K": 0.198, "200 K": 0.247, "250 K": 0.285, "300 K": 0.314, "400 K": 0.353, "500 K": 0.376, "600 K": 0.391}, "vibrational_entropy_at_300_k_j_per_k_and_mole_of_atoms": 20.2, "zero_point_energy_mev_per_atom": 72.9}, "vibrations": {"method": "Our sums over the same harmonic r²SCAN+rVV10 modes and Allen–Feldman diffusivities of our DFT code, with the cells pooled. A participation ratio is 1 where all atoms share a mode's energy equally.", "known_error": "They weren't checked against measurements. In four cells of various glasses, VASP's wavenumbers agreed within about 5 cm⁻¹ (root mean square). So small a cell describes the lowest band poorly, and overstates a localised mode's participation ratio.", "columns": ["per cent of the modes", "their mean diffusivity in mm²/s", "per cent of the conductivity at 300 K", "their mean participation ratio at Γ", "per cent of the infrared intensity at Γ, by the Born charges of every cell"], "by_wavenumber_per_cm": {"0 to 100": [11.8, 0.46, 25.7, 0.2, 0.9], "100 to 200": [16.7, 0.299, 22.7, 0.31, 4.1], "200 to 300": [15.5, 0.275, 18.0, 0.37, 10.9], "300 to 400": [13.1, 0.264, 13.1, 0.34, 14.1], "400 to 500": [11.2, 0.196, 7.3, 0.26, 11.5], "500 to 600": [9.2, 0.173, 4.4, 0.2, 17.3], "600 to 700": [7.8, 0.226, 4.0, 0.2, 20.5], "700 to 800": [5.5, 0.26, 2.6, 0.19, 11.7], "800 to 900": [4.9, 0.247, 1.7, 0.19, 5.5], "900 to 1000": [3.9, 0.137, 0.6, 0.1, 3.1], "1000 to 1100": [0.3, 0.026, 0.0, 0.03, 0.2], "1100 to 1200": [0.1, 0.034, 0.0, 0.01, 0.1]}}, "dielectric_response": {"method": "Perturbation theory in r²SCAN+rVV10 by our DFT code, on a shifted 2×2×2 mesh, with the ions' part from the harmonic modes at Γ. One soft mode can dominate that part in a cell, so these are medians over every cell.", "known_error": "These weren't themselves checked against measurements. In 356 oxide cells both constants were a median 2% above those of a method in VASP, whose static constant erred by about 25% against measured oxides. That one was 1.6 to 1.8 times too high for five of nine films with much La or Zr, and only 0.4 to 0.6 of the four highest measured constants, those of Nb₂O₅, SrTa₂O₆, LaLuO₃ and a bismuth borate.", "electronic_dielectric_constant": 3.85, "static_dielectric_constant": 16.7, "mean_born_charges_e": {"Al": 3.17, "Ba": 2.9, "O": -2.32, "Ta": 5.78}}, "run_times": ["r²SCAN+rVV10 relaxation, perturbation theory with a field and Allen–Feldman sums in our DFT code, 6 runs (98 to 101 atoms): 505 to 694 s each on 16 vCPUs (AMD EPYC)."]}